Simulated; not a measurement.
{"formula": "LaAu3Zn4", "space_group": "P4/mmm", "property": "electric field gradients and quadrupole couplings", "method": {"name": "r²SCAN", "program": "dft", "known_error": "These runs use's own PAW data, which differ from the ground state's."}, "notes": ["The gradients are for atoms at rest. Vzz is the tensor's principal value of largest size. A coupling is the size of eQVzz/h, for the isotope's tabulated quadrupole moment Q (Stone, IAEA, INDC(NDS)-0833, 2021). A site's number counts its element's sites in the structure's order.", "Spin–orbit coupling is left out, which can move the gradients at and beside Au. In our tests it moved some heavy elements' by next to nothing, and Bi's in Bi₂Se₃ by over half."], "caution": "Some of these results are doubtful; see the notes after them.", "structure": {"cell": {"a": 4.209, "c": 8.954}, "sites": [["La", "1a", 0, 0, 0], ["Au", "1b", 0, 0, 0.5], ["Au", "2h", 0.5, 0.5, 0.1546], ["Zn", "4i", 0, 0.5, 0.3297]], "relaxed_in": "r²SCAN", "starting_structure": "a calculated one from the Alexandria database"}, "values": {"sites": {"La": {"Vzz_1e21_V_per_m2": 7.66, "asymmetry": 0.0, "isotope": "139La", "quadrupole_coupling_size_MHz": 38.2, "highest_NQR_line_MHz": 8.18}, "Au1": {"Vzz_1e21_V_per_m2": 2.04, "asymmetry": 0.0, "Vzz_axis": "along c", "isotope": "197Au", "quadrupole_coupling_size_MHz": 27.0, "highest_NQR_line_MHz": 13.5}, "Au2": {"Vzz_1e21_V_per_m2": -13.1, "asymmetry": 0.0, "Vzz_axis": "along c (towards a neighbouring Au)", "isotope": "197Au", "quadrupole_coupling_size_MHz": 174, "highest_NQR_line_MHz": 86.8}, "Zn": {"Vzz_1e21_V_per_m2": -1.8, "asymmetry": 0.99, "isotope": "67Zn", "quadrupole_coupling_size_MHz": 5.3, "highest_NQR_line_MHz": 1.4}}}, "ground_state": {"method": "r²SCAN", "program": "dft", "energy_above_hull_meV_per_atom": 51, "magnetic_order": "none"}, "notes_on_the_results": {"notes": ["At Au1, a coarser mesh of k-points changes the gradient by 11%.", "By Löwdin's projections in the DFT code, Au1's d orbitals hold 9.78 electrons, and dxy + dx²−y² − (dxz + dyz)/2 − dz² is 0.00, with z along the axis of Vzz; Au2's d orbitals hold 9.70 electrons, and dxy + dx²−y² − (dxz + dyz)/2 − dz² is −0.02, with z along the axis of Vzz. These counts move charge from anions to cations, so they compare only between sites with like neighbours, and to about 0.03 electron. A positive imbalance makes Vzz more positive, but uneven p orbitals, which aren't counted, often outweigh it.", "The gradient at Au1 and Au2 is less sure than the known error says. Those of linear gold(I) were 11 to 38% too small, and those of square-planar gold(III) up to 1.9 mm/s off, most of all where the measured one is near zero.", "At La and Zn, a coarser mesh of k-points may change the gradient by up to a quarter, or by 0.04 × 10²¹ V/m² where it is small.", "Where the asymmetry is near 1, Vzz's sign and axis say little."]}, "run_times": {"this_property": ["r²SCAN single point with electric field gradients (8 atoms, 2,400 k-points): 55 s on 4 vCPUs (Intel Xeon).", "r²SCAN single point with electric field gradients on a coarser k-mesh as a check (8 atoms, 1,210 k-points): 31 s on 4 vCPUs (Intel Xeon).", "r²SCAN single point (8 atoms, 576 k-points): 22 s on 4 vCPUs (AMD EPYC).", "Together these used 7.2 vCPU-minutes."]}}